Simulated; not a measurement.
{"series": "Core levels after adsorption of WF6 on AlN(10-10)", "what_changes": "how the surface is ended", "about": "These values are gathered from the members' own records, and the series may have further members that aren't given here. A pair of members is compared in the methods that have both. The methods disagree on it if two put it in opposite orders, each by more than any stated margin, and it's otherwise too close to tell if one is within that margin. Signs are counted likewise. A percentage is null where the mean size is within the margin. Agreement between methods doesn't show that they're right.", "quantities": [{"quantity": "F 1s binding energy from the clean face's vacuum level, in eV", "methods_and_checks": ["Plane-wave PAW DFT in VASP 6.6.1, as the difference of total energies with and without a core hole, corrected on a surface for the hole's periodic images. Each functional takes the same structure, which r²SCAN+rVV10 in our DFT code relaxed, mostly from a learned potential's proposal. Each element's binding energies are tied to one measured line, so the functionals' agreement on their size shows little, and it's their changes between members that test them. The runs have a frozen core, and on our test molecules r²SCAN's 2p shifts of Al, Si, P and S were on average 6 to 7% larger than all-electron PySCF's, by up to 0.6 eV, and some metals' were off by as large a share or more. A small shift whose initial- and final-state parts nearly cancel can be off by a larger one. A member with unlike atoms of an element gives the sort that its note names. Unless the quantity names an element, that atom can be of another element from one member to the next, as the one that binds comes first. Outside metals each face has its own zero, its vacuum level, so a change of binding energy between faces includes that of their potentials, and spectra wouldn't show it as it stands. Members can differ in their site and coverage, and their own records have the known errors."], "members": [{"member": "bare AlN(10-10)", "note": "1s of F in WF6, bonded to W, and to Al of the surface; its own record has a doubt; its sort is unchecked against measurements. Its energy was slow to settle, probably as electrons drifted into a level that the hole pulls down, so every functional's value may include some or all of that transfer.", "r²SCAN": 691.06, "HSE06": 691.0, "PBEsol": 691.01}, {"member": "AlN(10-10), with one NH₂ on each top Al and one H on each top N", "note": "1s of F in WF6, bonded to W; its sort is unchecked against measurements", "r²SCAN": 688.39, "HSE06": 688.37, "PBEsol": 688.37}, {"member": "AlN(10-10), with one OH on each top Al and one H on each top N", "note": "1s of F in WF6, bonded to W, and to Al of the surface; its own record has a doubt; its sort is unchecked against measurements", "r²SCAN": 690.93, "HSE06": 690.88, "PBEsol": 690.8}], "agreement": {"margin": 0.1, "all methods": {"on_each_member's_sign": {"agree": 3, "disagree": 0}, "on_each_pair's_order": {"agree": 3, "disagree": 0}}, "HSE06 against r²SCAN": {"on_each_member's_sign": {"agree": 3, "disagree": 0}, "on_each_pair's_order": {"agree": 3, "disagree": 0}, "mean_difference": -0.0433, "mean_absolute_difference_as_percent_of_the_mean_size": 0.0, "mean_absolute_difference_in_changes_between_members_as_percent_of_their_mean_size": 1.5}, "PBEsol against r²SCAN": {"on_each_member's_sign": {"agree": 3, "disagree": 0}, "on_each_pair's_order": {"agree": 3, "disagree": 0}, "mean_difference": -0.0667, "mean_absolute_difference_as_percent_of_the_mean_size": 0.0, "mean_absolute_difference_in_changes_between_members_as_percent_of_their_mean_size": 4.1}}}, {"quantity": "shift from free WF6's F bonded to W, in eV", "methods_and_checks": ["Plane-wave PAW DFT in VASP 6.6.1, as the difference of total energies with and without a core hole, corrected on a surface for the hole's periodic images. Each functional takes the same structure, which r²SCAN+rVV10 in our DFT code relaxed, mostly from a learned potential's proposal. Each element's binding energies are tied to one measured line, so the functionals' agreement on their size shows little, and it's their changes between members that test them. The runs have a frozen core, and on our test molecules r²SCAN's 2p shifts of Al, Si, P and S were on average 6 to 7% larger than all-electron PySCF's, by up to 0.6 eV, and some metals' were off by as large a share or more. A small shift whose initial- and final-state parts nearly cancel can be off by a larger one. A member with unlike atoms of an element gives the sort that its note names. Unless the quantity names an element, that atom can be of another element from one member to the next, as the one that binds comes first. Outside metals each face has its own zero, its vacuum level, so a change of binding energy between faces includes that of their potentials, and spectra wouldn't show it as it stands. Members can differ in their site and coverage, and their own records have the known errors."], "members": [{"member": "bare AlN(10-10)", "note": "1s of F in WF6, bonded to W, and to Al of the surface; counted from free WF6's F bonded to W; its own record has a doubt; its sort is unchecked against measurements. Its energy was slow to settle, probably as electrons drifted into a level that the hole pulls down, so every functional's value may include some or all of that transfer.", "r²SCAN": -2.33, "HSE06": -2.45, "PBEsol": -2.33}, {"member": "AlN(10-10), with one NH₂ on each top Al and one H on each top N", "note": "1s of F in WF6, bonded to W; counted from free WF6's F bonded to W; its sort is unchecked against measurements", "r²SCAN": -5.0, "HSE06": -5.09, "PBEsol": -4.97}, {"member": "AlN(10-10), with one OH on each top Al and one H on each top N", "note": "1s of F in WF6, bonded to W, and to Al of the surface; counted from free WF6's F bonded to W; its own record has a doubt; its sort is unchecked against measurements", "r²SCAN": -2.46, "HSE06": -2.57, "PBEsol": -2.54}], "agreement": {"margin": 0.1, "all methods": {"on_each_member's_sign": {"agree": 3, "disagree": 0}, "on_each_pair's_order": {"agree": 3, "disagree": 0}}, "HSE06 against r²SCAN": {"on_each_member's_sign": {"agree": 3, "disagree": 0}, "on_each_pair's_order": {"agree": 3, "disagree": 0}, "mean_difference": -0.107, "mean_absolute_difference_as_percent_of_the_mean_size": 3.3, "mean_absolute_difference_in_changes_between_members_as_percent_of_their_mean_size": 1.1}, "PBEsol against r²SCAN": {"on_each_member's_sign": {"agree": 3, "disagree": 0}, "on_each_pair's_order": {"agree": 3, "disagree": 0}, "mean_difference": -0.0167, "mean_absolute_difference_as_percent_of_the_mean_size": 1.1, "mean_absolute_difference_in_changes_between_members_as_percent_of_their_mean_size": 4.1}}}, {"quantity": "shift from the substrate's own line, of a surface atom that the species has changed, in eV", "methods_and_checks": ["Plane-wave PAW DFT in VASP 6.6.1, as the difference of total energies with and without a core hole, corrected on a surface for the hole's periodic images. Each functional takes the same structure, which r²SCAN+rVV10 in our DFT code relaxed, mostly from a learned potential's proposal. Each element's binding energies are tied to one measured line, so the functionals' agreement on their size shows little, and it's their changes between members that test them. The runs have a frozen core, and on our test molecules r²SCAN's 2p shifts of Al, Si, P and S were on average 6 to 7% larger than all-electron PySCF's, by up to 0.6 eV, and some metals' were off by as large a share or more. A small shift whose initial- and final-state parts nearly cancel can be off by a larger one. A member with unlike atoms of an element gives the sort that its note names. Unless the quantity names an element, that atom can be of another element from one member to the next, as the one that binds comes first. Outside metals each face has its own zero, its vacuum level, so a change of binding energy between faces includes that of their potentials, and spectra wouldn't show it as it stands. Members can differ in their site and coverage, and their own records have the known errors."], "members": [{"member": "bare AlN(10-10)", "note": "2p3/2 of surface Al bonded to 3 N, and to F of the species; the mean of 2 at 0.87 and 1 at 1.71 in r²SCAN; its own record has a doubt; its sort is unchecked against measurements", "r²SCAN": 1.15, "HSE06": 1.21, "PBEsol": 1.08}, {"member": "AlN(10-10), with one NH₂ on each top Al and one H on each top N", "note": "1s of surface N bonded to H and Al, and to W of the species; its sort is unchecked against measurements", "r²SCAN": 0.5, "HSE06": 0.53, "PBEsol": 0.45}, {"member": "AlN(10-10), with one OH on each top Al and one H on each top N", "note": "2p3/2 of surface Al bonded to 3 N and O, and to F of the species; its own record has a doubt; its sort is unchecked against measurements", "r²SCAN": 0.91, "HSE06": 0.94, "PBEsol": 0.83}], "agreement": {"margin": 0.1, "all methods": {"on_each_member's_sign": {"agree": 3, "disagree": 0}, "on_each_pair's_order": {"agree": 3, "disagree": 0}}, "HSE06 against r²SCAN": {"on_each_member's_sign": {"agree": 3, "disagree": 0}, "on_each_pair's_order": {"agree": 3, "disagree": 0}, "mean_difference": 0.04, "mean_absolute_difference_as_percent_of_the_mean_size": 4.7, "mean_absolute_difference_in_changes_between_members_as_percent_of_their_mean_size": 4.6}, "PBEsol against r²SCAN": {"on_each_member's_sign": {"agree": 3, "disagree": 0}, "on_each_pair's_order": {"agree": 3, "disagree": 0}, "mean_difference": -0.0667, "mean_absolute_difference_as_percent_of_the_mean_size": 7.8, "mean_absolute_difference_in_changes_between_members_as_percent_of_their_mean_size": 4.6}}}, {"quantity": "W 4f7/2 binding energy from the clean face's vacuum level, in eV", "methods_and_checks": ["Plane-wave PAW DFT in VASP 6.6.1, as the difference of total energies with and without a core hole, corrected on a surface for the hole's periodic images. Each functional takes the same structure, which r²SCAN+rVV10 in our DFT code relaxed, mostly from a learned potential's proposal. Each element's binding energies are tied to one measured line, so the functionals' agreement on their size shows little, and it's their changes between members that test them. The runs have a frozen core, and on our test molecules r²SCAN's 2p shifts of Al, Si, P and S were on average 6 to 7% larger than all-electron PySCF's, by up to 0.6 eV, and some metals' were off by as large a share or more. A small shift whose initial- and final-state parts nearly cancel can be off by a larger one. A member with unlike atoms of an element gives the sort that its note names. Unless the quantity names an element, that atom can be of another element from one member to the next, as the one that binds comes first. Outside metals each face has its own zero, its vacuum level, so a change of binding energy between faces includes that of their potentials, and spectra wouldn't show it as it stands. Members can differ in their site and coverage, and their own records have the known errors."], "members": [{"member": "AlN(10-10), with one NH₂ on each top Al and one H on each top N", "note": "4f7/2 of W in WF6, bonded to 6 F, and to N of the surface; its own record has a doubt; its sort is unchecked against measurements. Its energy was slow to settle, probably as electrons drifted into a level that the hole pulls down, so every functional's value may include some or all of that transfer.", "r²SCAN": 40.51, "HSE06": 40.94, "PBEsol": 39.95}, {"member": "AlN(10-10), with one OH on each top Al and one H on each top N", "note": "4f7/2 of W in WF6, bonded to 6 F, and to O of the surface; its own record has a doubt; its sort is unchecked against measurements. Its energy was slow to settle, probably as electrons drifted into a level that the hole pulls down, so every functional's value may include some or all of that transfer.", "r²SCAN": 42.32, "HSE06": 42.84, "PBEsol": 41.7}], "agreement": {"margin": 0.1, "all methods": {"on_each_member's_sign": {"agree": 2, "disagree": 0}, "on_each_pair's_order": {"agree": 1, "disagree": 0}}, "HSE06 against r²SCAN": {"on_each_member's_sign": {"agree": 2, "disagree": 0}, "on_each_pair's_order": {"agree": 1, "disagree": 0}, "mean_difference": 0.475, "mean_absolute_difference_as_percent_of_the_mean_size": 1.1, "mean_absolute_difference_in_changes_between_members_as_percent_of_their_mean_size": 5.0}, "PBEsol against r²SCAN": {"on_each_member's_sign": {"agree": 2, "disagree": 0}, "on_each_pair's_order": {"agree": 1, "disagree": 0}, "mean_difference": -0.59, "mean_absolute_difference_as_percent_of_the_mean_size": 1.4, "mean_absolute_difference_in_changes_between_members_as_percent_of_their_mean_size": 3.3}}}, {"quantity": "shift from free WF6's W bonded to 6 F, in eV", "methods_and_checks": ["Plane-wave PAW DFT in VASP 6.6.1, as the difference of total energies with and without a core hole, corrected on a surface for the hole's periodic images. Each functional takes the same structure, which r²SCAN+rVV10 in our DFT code relaxed, mostly from a learned potential's proposal. Each element's binding energies are tied to one measured line, so the functionals' agreement on their size shows little, and it's their changes between members that test them. The runs have a frozen core, and on our test molecules r²SCAN's 2p shifts of Al, Si, P and S were on average 6 to 7% larger than all-electron PySCF's, by up to 0.6 eV, and some metals' were off by as large a share or more. A small shift whose initial- and final-state parts nearly cancel can be off by a larger one. A member with unlike atoms of an element gives the sort that its note names. Unless the quantity names an element, that atom can be of another element from one member to the next, as the one that binds comes first. Outside metals each face has its own zero, its vacuum level, so a change of binding energy between faces includes that of their potentials, and spectra wouldn't show it as it stands. Members can differ in their site and coverage, and their own records have the known errors."], "members": [{"member": "AlN(10-10), with one NH₂ on each top Al and one H on each top N", "note": "4f7/2 of W in WF6, bonded to 6 F, and to N of the surface; counted from free WF6's W bonded to 6 F; its own record has a doubt; its sort is unchecked against measurements. Its energy was slow to settle, probably as electrons drifted into a level that the hole pulls down, so every functional's value may include some or all of that transfer.", "r²SCAN": -5.36, "HSE06": -5.51, "PBEsol": -5.23}, {"member": "AlN(10-10), with one OH on each top Al and one H on each top N", "note": "4f7/2 of W in WF6, bonded to 6 F, and to O of the surface; counted from free WF6's W bonded to 6 F; its own record has a doubt; its sort is unchecked against measurements. Its energy was slow to settle, probably as electrons drifted into a level that the hole pulls down, so every functional's value may include some or all of that transfer.", "r²SCAN": -3.55, "HSE06": -3.6, "PBEsol": -3.48}], "agreement": {"margin": 0.1, "all methods": {"on_each_member's_sign": {"agree": 2, "disagree": 0}, "on_each_pair's_order": {"agree": 1, "disagree": 0}}, "HSE06 against r²SCAN": {"on_each_member's_sign": {"agree": 2, "disagree": 0}, "on_each_pair's_order": {"agree": 1, "disagree": 0}, "mean_difference": -0.1, "mean_absolute_difference_as_percent_of_the_mean_size": 2.2, "mean_absolute_difference_in_changes_between_members_as_percent_of_their_mean_size": 5.5}, "PBEsol against r²SCAN": {"on_each_member's_sign": {"agree": 2, "disagree": 0}, "on_each_pair's_order": {"agree": 1, "disagree": 0}, "mean_difference": 0.1, "mean_absolute_difference_as_percent_of_the_mean_size": 2.2, "mean_absolute_difference_in_changes_between_members_as_percent_of_their_mean_size": 3.3}}}]}